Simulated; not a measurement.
{"formula": "HoAl3(BO3)4", "space_group": "R32", "property": "point defect", "of": {"defect": "Fe on Ho's site"}, "method": {"name": "r²SCAN supercell at one k-point, searched from several starting structures in PBEsol, corrected for its size, and set against HSE06's band edges", "program": "VASP 6.6.1, with our DFT code for the band edges and the permittivity, and pydefect 0.10.1 for the correction", "known_error": "Twenty-nine levels of Ti to Cu, nearly all in tetrahedral semiconductors, were 0.2 eV from measured ones on average, but both in gaps of over 3.5 eV were 0.8 too high; formation energies were 0.5 eV off for Schottky and Frenkel pairs, nearly all in halides, and a like calculation of neutral oxygen vacancies was 0.8 eV off."}, "notes": ["Charges from +3 to −3 were calculated, in a supercell of 120 atoms whose images lie 11.0 Å apart. There, at one mean-value k-point, away from Γ, VASP relaxed 40 defect structures with PBEsol, and then, with r²SCAN, the best at each charge that the defect held. A relaxation stops, often at its first step in the second functional, once it is predicted to gain under 4 meV more in the first or 8 meV in the second, and that gain is counted. One that runs out of steps may have up to 50 meV left. The size correction (after Kumagai and Oba) uses a static permittivity of 9.7 to 11.0 by axis.", "Only the nearest neighbours are listed, so longer bonds may be left out.", "The remaining notes are on the crystal's structure and ground state.", "Ho is calculated as trivalent, with its 4f electrons held in the core, so their moment and levels are left out. Its PAW file is pslibrary's, regenerated with an added f projector that was set by agreement with VASP.", "The gap in r²SCAN is usually too narrow, but the 4f levels that are left out, above all Pr's and Tb's, can really lie inside a wide gap, and make the real one narrower still."], "caution": "Some of these results are doubtful; see the notes after them.", "values": {"stable_charges": null, "transition_levels": null, "formation_energy_with_fermi_level_at_valence_band_top_eV": null, "formation_energy_with_fermi_level_in_mid_gap_eV": null}, "structure": {"cell": {"a": 9.276, "c": 7.208}, "sites": [["Ho", "3a", 0, 0, 0], ["Al", "9d", 0.5556, 0, 0], ["B", "3b", 0, 0, 0.5], ["B", "9e", 0.4433, 0, 0.5], ["O", "9e", 0.5916, 0, 0.5], ["O", "9e", 0.8512, 0, 0.5], ["O", "18f", 0.033, 0.2164, 0.1872]], "relaxed_in": "r²SCAN", "starting_structure": "a measured one from the Crystallography Open Database"}, "ground_state": {"method": "r²SCAN", "program": "our DFT code", "energy_above_hull_meV_per_atom": 0, "magnetic_order_without_4f_moments": "none"}, "notes_on_the_results": {"notes": ["The band edges are HSE06's, by our DFT code, 7.5 eV apart. Aligned by the mean electrostatic potential, HSE06's valence-band top lies 0.92 eV below r²SCAN's, and its conduction-band bottom 0.28 eV above r²SCAN's, whose gap is 6.32 eV with the supercell's settings. The 4f electrons of Ho are held in the core, so any band edge, level or trapping that they would bring is left out. Unless it is said below, a deep level stays put while those edges move, so its depth changes by that edge's shift.", "The defect's levels aren't settled, since at a charge of +3, +2, −1, −2 and −3 a run didn't finish or didn't settle.", "The study goes on without counting those runs of the defect, so none of the numbers below is settled. That leaves no calculated state at a charge of +2, though one there may be stable. It may lie far lower, so any formation energy below may be far too high, and any charge beyond those that were calculated is a guess. As the Fermi level rises through the gap, the defect's charge goes from 0 to −1, then −2, then −3. (0/−1) lies 4.29 eV above the valence-band top and 3.24 eV below the conduction-band bottom. (−1/−2) lies 5.16 eV above the valence-band top and 2.37 eV below the conduction-band bottom. (−2/−3) lies 7.47 eV above the valence-band top and 0.06 eV below the conduction-band bottom.", "At a charge of −1, with two unpaired electrons and 95% of the atoms' spin on one Fe, it has 6 O at 2.13 to 2.55 Å, where Ho had 6 O at 2.31 Å, and lies 0.3 Å off the site. At a charge of −2, with three unpaired electrons and 92% of the atoms' spin on one Fe, it has 3 O at 1.97 to 2.04 Å and 1 B at 2.25 Å, where Ho had 6 O at 2.31 Å (of which 3 O are now 3.12 to 3.19 Å away), and lies 1.1 Å off the site. At a charge of 0, with five unpaired electrons and 86% of the atoms' spin on one Fe, it has 6 O at 2.15 to 2.18 Å, where Ho had 6 O at 2.31 Å. At a charge of −3, with two unpaired electrons and 79% of the atoms' spin on one Fe, it has 6 O at 2.28 to 2.44 Å, where Ho had 6 O at 2.31 Å.", "Formation energy, not settled: 0.95 eV with the Fermi level in mid-gap (0.95 eV at the valence-band top and −4.72 eV at the conduction-band bottom), under the conditions of growth that favour the defect most, with chemical potentials, counted from the elements at 0 K, of −0.65 eV for Fe and −7.43 eV for Ho, in equilibrium with solid Al₈O₅(BO₄)(BO₃)₃, solid Fe₂O₃ from the Materials Project and solid Al₄B₆O₁₅ from the Materials Project. Where the energy is below zero, the defect would form until it had moved the Fermi level.", "At a charge of −2 the defect can capture a hole from the valence-band top, which frees 5.16 eV. Its luminescence isn't settled, since its levels aren't, so these numbers are only for information. The atoms then move, by 8.6 amu^½ Å in mass-weighted distance, and give 2.37 eV to phonons, so the emission peaks at 2.79 eV. Of that relaxation, 0.43 eV is the correction for the cell's size, mostly for the ions' polarisation beyond it. The motion and its forces are only those within the cell. By the forces that set off that motion, the phonons' mean energy is 64 meV, and so the Huang–Rhys factor is 37. That makes the band 0.91 eV wide at half its height in the cold, and 0.99 eV at 300 K. The two states' parabolas cross 0.82 eV up, which is the classical barrier to capture without light. Any error in HSE06's gap passes into these energies.", "At a charge of +3, +2, −1, −2 and −3 at least one starting structure didn't settle, or rearranged the whole cell, and is left out. Where Fe has a partly filled d or f shell, its levels are less sure, since r²SCAN misplaces such a shell. At a charge of +1 a state with four unpaired electrons lay lowest in PBEsol, but had some of its charge in a band. So the one that was kept, with two unpaired electrons, may be an excited state, and that charge more stable than it seems. That near the conduction-band bottom, and at so high a charge, (−2/−3) may not lie in the gap at all, given the error of the correction for the cell's size."]}, "run_times": {"this_property": ["Our DFT code, r²SCAN single point (20 atoms, 4×4×4 k-mesh): 17 s on 4 vCPUs (Intel Xeon).", "Our DFT code, HSE06 single point with band energies (20 atoms, 28 k-points, bands at 4 k-points): 47 s on 16 vCPUs (Intel Xeon).", "Our DFT code, r²SCAN single point with band energies (20 atoms, 100 k-points, bands at 4 k-points): 16 s on 4 vCPUs (Intel Xeon).", "Our DFT code, r²SCAN DFPT Γ-point phonons, permittivity and Born charges with their ground state (20 atoms, 4×4×4 k-mesh): 4.5 min on 16 vCPUs (AMD EPYC).", "pydefect, finite-size charge corrections, 36 runs: 2 to 3 s each on 4 vCPUs, summing to 77 s.", "Its runs, timed or not, include those on the perfect crystal, and any on an element, but not those behind its hull of competing phases."]}}